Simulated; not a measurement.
{"material": "amorphous Hf₆₇Al₁₈La₁₅ oxide", "nominal_atomic_percent": {"Al": 6.35, "Hf": 23.63, "La": 5.29, "O": 64.73}, "how_its_cells_were_made": "The learned potential PET-MAD-S 1.6 cooled 6 melts of about 102 atoms (starting temperature 4200 to 4500 K) at 92 to 99 K/ps, with its pressure corrected to DFT's, to 45% of their starting temperature, and then to 300 K in a few ps. VASP, in r²SCAN+rVV10 without spin, then relaxed each glass's atoms and volume at 0 K. Springs kept the hot anions from pairing. So fast a quench leaves more disorder than a real glass has, and the composition may really crystallise or unmix.", "cell": "Number 5 of 6. One cell's values scatter about the glass's.", "atoms_in_the_cell": {"Al": 7, "Hf": 24, "La": 5, "O": 66}, "structure": {"method": "A learned potential's quench, last relaxed in r²SCAN+rVV10 by our DFT code.", "cubic_cell_side_angstrom": 10.822, "positions_angstrom": {"Al": [[2.05, 4.93, 10.75], [6.55, 9.39, 4.62], [3.1, 5.8, 7.56], [2.79, 4.52, 3.26], [7.73, 6.93, 0.45], [8.8, 0.48, 4.75], [5.72, 8.92, 1.68]], "Hf": [[2.23, 2.48, 6.15], [10.79, 7.74, 10.58], [5.55, 7.46, 7.0], [10.03, 10.79, 10.18], [3.62, 7.67, 4.3], [4.6, 2.51, 8.3], [6.58, 5.02, 9.03], [7.52, 0.46, 1.94], [0.01, 5.6, 2.45], [1.12, 10.14, 4.44], [8.18, 1.57, 7.98], [1.25, 2.24, 9.49], [4.86, 4.35, 5.62], [7.5, 3.53, 3.21], [3.84, 7.38, 10.08], [0.14, 2.31, 2.58], [5.09, 5.79, 1.86], [9.92, 3.39, 5.8], [8.73, 8.37, 8.19], [8.2, 6.25, 5.64], [0.4, 7.12, 5.34], [9.0, 8.2, 3.0], [4.51, 2.46, 0.72], [0.33, 5.26, 8.17]], "La": [[4.63, 1.12, 4.18], [2.34, 10.2, 1.16], [9.1, 3.4, 10.72], [2.0, 9.74, 7.99], [5.87, 10.18, 9.34]], "O": [[1.8, 8.57, 5.75], [7.29, 7.99, 1.83], [7.12, 0.11, 5.19], [4.39, 1.15, 9.96], [0.27, 1.95, 0.62], [5.91, 10.09, 3.07], [6.93, 5.1, 2.2], [4.39, 8.96, 0.4], [0.45, 4.15, 9.9], [8.69, 10.17, 3.19], [8.42, 8.13, 10.14], [0.99, 0.55, 2.87], [8.63, 1.04, 0.44], [0.55, 2.84, 4.64], [2.39, 0.57, 5.49], [6.59, 10.17, 0.66], [4.75, 6.19, 8.5], [2.58, 1.61, 8.05], [3.42, 5.94, 0.62], [2.76, 9.23, 3.33], [6.84, 8.92, 7.5], [10.14, 6.7, 8.95], [5.87, 6.68, 0.02], [2.24, 5.81, 9.14], [5.93, 3.21, 4.37], [4.13, 8.65, 8.33], [9.92, 5.29, 6.52], [6.45, 2.18, 1.9], [3.26, 4.09, 7.21], [1.54, 6.01, 3.86], [4.1, 5.67, 3.77], [9.59, 7.78, 6.39], [3.73, 1.13, 1.96], [9.59, 4.0, 2.25], [10.31, 10.69, 5.38], [3.84, 6.54, 6.13], [5.83, 4.01, 7.38], [10.06, 1.72, 9.01], [8.33, 4.31, 4.89], [1.97, 8.31, 10.18], [5.49, 3.62, 10.01], [6.21, 5.99, 5.56], [8.81, 1.81, 6.15], [7.47, 6.51, 7.69], [10.6, 9.46, 0.8], [9.64, 6.37, 4.02], [8.41, 10.53, 8.79], [9.53, 6.93, 1.41], [0.09, 8.47, 3.72], [4.11, 3.96, 2.03], [8.02, 5.38, 10.43], [0.57, 3.25, 7.3], [6.24, 1.33, 8.11], [1.47, 6.22, 6.85], [1.39, 3.97, 2.27], [5.06, 8.72, 5.33], [4.85, 7.66, 2.65], [0.89, 6.12, 0.71], [1.3, 0.24, 9.87], [7.67, 8.02, 4.57], [2.77, 3.26, 10.49], [8.09, 3.48, 8.6], [8.9, 1.84, 3.42], [10.59, 9.21, 8.86], [4.38, 2.13, 6.27], [3.14, 3.43, 4.58]]}}, "density": {"method": "The volume that VASP's r²SCAN+rVV10 gave after the learned potential's quench.", "known_error": "It was 4% from the measured density (root mean square) in 45 oxide glasses and dense films.", "g_per_cm3": 8.15}, "thermal_conductivity": {"method": "Calculated by the harmonic theory of Allen and Feldman, in r²SCAN+rVV10 without spin, by our plane-wave PAW DFT code. That relaxed the cell's atoms again at its volume, to 0.003 eV/Å, and found its force constants by perturbation theory, at 500 eV and Γ. They were interpolated to 4×4×4 wavevectors, with the long-ranged forces of the Born charges. A mode's diffusivity sums its couplings to the others by the heat flux, and we gave that sum's delta function a Gaussian's standard deviation of 1.1 meV, which is four spacings of the lower half of the modes. The modes have Bose–Einstein statistics, and the structure is frozen at every temperature. Anharmonicity, the long free paths of sound waves, any electrons' heat and a film's interfaces are left out.", "known_error": "It usually reads low, and it failed its check on films. For about 55 bulk oxide glasses at room temperature, it gave a median 0.8 of the measured value, and 0.65 to 1.1 for eight in ten. About a quarter of those were measured as diffusivities, which we multiplied by our own heat capacities. For 19 oxide and nitride films the median was 0.8 too, but that range was 0.5 to 1.6, and it predicted the changes between one laboratory's films no better than assuming none. In–Zn and In–Ga–Zn oxides read 0.45 to 0.75, and no oxide of Hf or Zr could be checked. Other temperatures are nearly unchecked, and the cold values can be much lower still, as Si₃N₄'s was at 100 K.", "at_300_k_w_per_m_k": 0.843, "along_x_y_and_z_at_300_k_w_per_m_k": [0.84, 0.838, 0.851], "by_temperature_w_per_m_k": {"100 K": 0.404, "150 K": 0.562, "200 K": 0.685, "250 K": 0.777, "300 K": 0.843, "400 K": 0.927, "500 K": 0.974, "600 K": 1.0}}, "dielectric_response": {"method": "Perturbation theory in r²SCAN+rVV10 by our DFT code, on a shifted 2×2×2 mesh, with the ions' part from the harmonic modes at Γ. One soft mode can dominate that part in a cell.", "known_error": "These weren't themselves checked against measurements. In 356 oxide cells both constants were a median 2% above those of a method in VASP, whose static constant erred by about 25% against measured oxides. That one was 1.6 to 1.8 times too high for five of nine films with much La or Zr, and only 0.4 to 0.6 of the four highest measured constants, those of Nb₂O₅, SrTa₂O₆, LaLuO₃ and a bismuth borate.", "electronic_dielectric_constant": 4.12, "static_dielectric_constant": 19.1, "mean_born_charges_e": {"Al": 3.09, "Hf": 4.85, "La": 4.23, "O": -2.41}}, "run_times": ["r²SCAN+rVV10 relaxation, perturbation theory with a field and Allen–Feldman sums in our DFT code (102 atoms): 794 s on 16 vCPUs (AMD EPYC)."]}